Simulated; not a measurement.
{"formula": "Ba4Hf3TiO12", "space_group": "Amm2", "property": "second-order optical susceptibility", "method": {"name": "r²SCAN perturbation theory to third order, for the electrons at low frequency with the ions held", "program": "The DFT code, with our own scripts for the figures over directions", "known_error": "In our tests on 17 crystals with gaps over 1.5 eV in r²SCAN, a main entry was typically 15% from the one measured with infrared light and at worst 3 times it, in NaNO₂, and small entries were far rougher."}, "notes": ["The response has local fields but no excitons, and keeps r²SCAN's own gap, which is about 3.4 eV on its k-mesh, though a mesh can miss the band edges.", "d is half of χ⁽²⁾, in Voigt's notation with x, y and z along a, b and c. Symmetry, and Kleinman's at low frequency, gives the entries that aren't listed, and all change sign in the inverted crystal.", "A powder's d is Kurtz and Perry's root mean square over orientations, which ignores phase matching. The largest d is a size, without its sign.", "Miller's ratio is the powder's d over the cube of the mean linear susceptibility.", "The values leave out spin–orbit coupling.", "The remaining notes are on the crystal's structure and ground state.", "In a wide-gap oxide of Ti, V, Nb, Ta, Mo or W, the gap in r²SCAN is typically 0 to 15% below the measured edge of absorption, by our tests."], "structure": {"cell": {"a": 16.438, "b": 5.881, "c": 5.898}, "sites": [["Ba", "4c", 0.1272, 0, 0], ["Ba", "4c", 0.3808, 0, 0.0103], ["Hf", "2a", 0, 0, 0.4995], ["Hf", "4c", 0.2543, 0, 0.501], ["Ti", "2b", 0.5, 0, 0.5349], ["O", "4c", 0.1273, 0, 0.4989], ["O", "4c", 0.3822, 0, 0.4903], ["O", "4d", 0, 0.2501, 0.2495], ["O", "4e", 0.5, 0.2382, 0.7372], ["O", "8f", 0.2539, 0.2497, 0.7497]], "relaxed_in": "r²SCAN", "starting_structure": "a guess, made by putting other elements into another crystal's structure, and relaxing or resizing it with learned potentials"}, "values": {"powder_d_pm_per_V": 2.12, "largest_d_with_pump_and_harmonic_polarised_alike_pm_per_V": 3.46, "light_polarised_for_that_d": "at θ = 43° from z and φ = 0° from x", "d_pm_per_V": {"d33": -2.65, "d31": -2.37, "d32": -0.14}, "refractive_indices_for_light_polarised": {"along a": 2.132, "along b": 2.121, "along c": 2.094}, "miller_ratio_pm_per_V": 0.05}, "ground_state": {"method": "r²SCAN", "program": "dft", "energy_above_hull_meV_per_atom": 2, "magnetic_order": "none"}, "run_times": {"this_property": ["r²SCAN DFPT Raman tensors and χ⁽²⁾ with their ground state (20 atoms, 16 k-points, 50-point k-mesh for the density and further k-points of its own for the field's response): 3.7 min on 16 vCPUs (Intel Xeon)."]}}